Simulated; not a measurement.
{"material": "Pm-3m LaPb₃(110) on I-43d Cu₁₅Si₄(110)", "family": "joints between two conductors", "design": {"substrate": "Cu15Si4", "film": "LaPb3", "fit": 1}, "method": "One abrupt interface between two stoichiometric slabs in vacuum, at 0 K, with the film strained to the substrate. Indices are on the axes of each space group's standard setting. Each crystal was relaxed beforehand in r²SCAN+rVV10 in VASP. The learned potential PET-MAD ranked its faces and endings, and with D3 chose the arrangement, and but for magnetic metals and some other magnets set the film's thinning and inner displacements and each slab's far face, which DFT holds as they are. r²SCAN+rVV10 in our DFT code (PAW, 480 eV, dipole correction) relaxed up to 6 Å on each side of the interface, and the same atoms of each slab alone, for up to three pairs of endings. The values are those of the pair with the highest work of separation less the cost of its two cuts, which is the potential's less what the bare slabs gain in DFT.", "check_against_measurements": {"summary": "The works were compared with published values for 30 pairs. The 6 pairs of solid elements, whose values rest on estimated surface energies, were 0.27 J/m² off (root mean square), but the 24 of a metal on a carbide, nitride or boride, mostly measured as liquid drops and then raised by 28% (the median by which the solid metals' calculated surface energies exceed their liquids' measured surface tensions), were 1.3 J/m² too high on average, and their differences hardly beat predicting none (1.15 against 1.26 J/m²). The work functions of 41 faces, nearly all of elements, were 0.31 eV off, and 0.11 eV too low on average. Works between other compounds, and the distance, are unchecked. About a fifth of the library was added after this comparison: most of its magnets, ordered alloys and semimetals, every crystal of over 24 atoms, and those with Pr, Nd or a noble gas.", "properties": {"work of separation": {"bar": "missed, with an error in a change of 1.18 J/m², against a bar of 0.45 and 1.44 for predicting no change", "least_change_taken_as_resolved": "1.45 J/m²"}, "contact potential": {"bar": "missed, with an error in a change of 0.41 eV, against a bar of 0.30 and 0.82 for predicting no change", "least_change_taken_as_resolved": "0.45 eV"}}}, "warnings": ["Only those faces of Cu₁₅Si₄ that have small cells were tried, so it may have one of lower energy.", "Nothing tests how far the two crystals would react in time, or whether this interface could be grown. Other faces, endings or oxygen contents can give very different values."], "substrate": {"formula": "Cu15Si4", "space_group": "I-43d", "lattice_lengths_A": [9.591, 9.591, 9.591], "face": "(110)", "cells_in_the_ending": 1, "outer_planes_before_relaxing": "Cu₂, Cu₂ at 0.4 Å, Cu at 0.7 Å, Cu₃ at 1.1 Å", "on_the_relaxed_bare_face": "each element's outermost atom lies at a depth of 0.0 Å for Cu and 1.2 Å for Si", "bare_work_function_eV": 4.43}, "film": {"formula": "LaPb3", "space_group": "Pm-3m", "lattice_lengths_A": [4.921, 4.921, 4.921], "face": "(110)", "cells_in_the_ending": 1, "outer_planes_before_relaxing": "LaPb, Pb₂ at 1.7 Å", "on_the_relaxed_bare_face": "each element's outermost atom lies at a depth of 0.0 Å for Pb and 0.4 Å for La", "note": "The lattice lengths are the unstrained crystal's, and the bare levels the strained film's.", "bare_work_function_eV": 3.27}, "fit": "2 cells of LaPb₃(110) on 1 of Cu₁₅Si₄(110), with [1-1-1] along [1-1-1], in 65.1 Å² and 108 atoms; the film is strained by −2.5% and −2.5% in the plane and +3.3% along its normal", "values": {"work_of_separation_J_per_m2": 2.16, "shortest_distance_across_A": 2.65, "contact_potential_eV": -1.15}, "standard_errors": {}, "definitions": {"work_of_separation_J_per_m2": "The energy to part the interface into two relaxed slabs, with the film still strained.", "shortest_distance_across_A": "The shortest distance between an atom of the substrate and one of the film.", "contact_potential_eV": "The film's work function less the substrate's, on the bare faces that join."}, "search": ["the learned potential PET-MAD, with D3's dispersion, relaxed 96 placings of 9 pairs of endings, and has a work of separation of 2.38 J/m² for this one", "Cu₁₅Si₄ ends, before relaxing and in one cell of its face, in Cu₂, Cu₂ at 0.4 Å, Cu at 0.7 Å, Cu₃ at 1.1 Å", "LaPb₃ ends, before relaxing and in one cell of its face, in LaPb, Pb₂ at 1.7 Å"], "other_endings": ["in the same DFT with LaPb₃ ending in Pb₂, LaPb at 1.7 Å, which ranks 0.17 J/m² behind: contact potential −0.33 eV and work of separation 1.98 J/m², with a bare work function of 4.09 eV for LaPb₃ and Pb–Cu nearest across (its joined cell's furthest atom, of Pb, moved 0.32 Å)", "in the same DFT with Cu₁₅Si₄ ending in Cu₃, Cu₂Si at 0.5 Å, Si₂ at 1.0 Å, Cu₂Si at 1.5 Å, which ranks 0.25 J/m² behind: contact potential −1.34 eV and work of separation 1.91 J/m², with a bare work function of 4.62 eV for Cu₁₅Si₄ and Pb–Cu nearest across (its joined cell's furthest atom, of Cu, moved 0.49 Å)"], "bonding": "shortest distance across 2.65 Å (Pb–Cu, the film's atom first); contacts within 1.17 times their covalent radii and 0.7 Å of both atoms' shortest: Pb–Cu 15.4 per nm² at 2.65–3.14 Å, La–Cu 15.4 per nm² at 2.92–3.41 Å, Pb–Si 1.5 per nm² at 2.95 Å, La–Si 3.1 per nm² at 3.32–3.55 Å", "structure": {"cell_A": [[8.306, 0.0, 0.0], [-2.769, 7.831, 0.0], [0.0, 0.0, 40.32]], "symbols": "Cu Cu Cu Si Cu Cu Si Si Cu Cu Si Cu Cu Cu Cu Cu Cu Cu Cu Cu Cu Cu Si Cu Cu Si Si Cu Cu Si Cu Cu Cu Cu Cu Cu Cu Cu Cu Cu Cu Si Cu Cu Si Si Cu Cu Si Cu Cu Cu Cu Cu Cu Cu Cu Cu Cu Cu Si Cu Cu Si Si Cu Cu Si Cu Cu Cu Cu Cu Cu Cu Cu Pb Pb La Pb Pb Pb La Pb Pb Pb La Pb Pb Pb La Pb Pb Pb La Pb Pb Pb La Pb Pb Pb La Pb Pb Pb La Pb", "substrate_atoms": 76, "positions_from_the_learned_potential_A": [[-0.66, 4.23, 6.93], [3.49, 3.34, 6.95], [5.86, 6.02, 7.05], [5.23, 1.7, 7.11], [4.12, 7.81, 7.21], [1.67, 4.99, 7.4], [1.16, 2.66, 7.62], [-0.24, 6.53, 7.61], [3.03, 1.14, 7.96], [5.51, 3.85, 8.25], [3.82, 5.54, 8.14], [7.27, 2.14, 8.35], [1.99, 7.31, 8.27], [0.79, 0.36, 8.41], [0.06, 4.54, 9.18], [2.81, 3.38, 9.27], [-2.07, 5.92, 9.46], [5.08, 1.77, 9.53], [4.16, 7.44, 9.65], [0.08, 6.93, 9.96], [0.67, 2.36, 10.13], [2.24, 5.62, 10.14], [6.64, 3.56, 10.46], [4.48, 4.65, 10.54], [2.85, 1.41, 10.76], [0.73, 0.01, 10.98], [2.11, 7.82, 11.05], [7.0, 1.37, 11.38], [0.37, 4.57, 11.58], [2.52, 3.59, 11.65], [-1.87, 5.59, 11.91], [4.85, 2.46, 11.87], [4.23, 6.85, 12.04], [0.08, 7.44, 12.38], [0.89, 1.85, 12.54], [2.08, 5.87, 12.71], [6.98, 3.41, 12.88], [4.22, 4.51, 13.04], [5.04, 0.4, 13.38], [-2.08, 7.34, 13.56], [3.12, 2.05, 13.57], [-0.24, 5.53, 13.81], [1.45, 3.82, 13.91], [7.28, 1.19, 14.07], [3.91, 6.57, 14.4], [5.3, 2.66, 14.42], [5.89, 5.1, 14.73], [0.07, 7.73, 14.9], [1.15, 1.6, 14.97], [1.73, 5.94, 15.26], [-0.71, 3.46, 15.25], [3.68, 4.31, 15.43], [5.58, 0.58, 15.74], [5.62, 7.28, 15.94], [3.46, 1.97, 16.07], [-0.52, 5.76, 16.27], [1.46, 3.51, 16.36], [5.62, 2.9, 16.8], [3.48, 6.34, 16.91], [-0.49, 1.65, 16.8], [1.15, 7.47, 17.17], [1.76, 0.66, 17.26], [5.58, 5.25, 17.54], [3.55, 3.96, 17.8], [-0.62, 3.92, 17.88], [1.44, 5.28, 18.05], [5.9, 0.63, 18.24], [5.29, 7.54, 18.37], [3.76, 1.67, 18.53], [-0.8, 6.32, 18.63], [1.62, 2.86, 18.67], [5.64, 3.32, 19.25], [3.5, 5.91, 19.33], [-0.54, 1.98, 19.25], [1.22, 7.26, 19.6], [1.53, 0.65, 19.81], [0.56, 1.47, 33.37], [0.68, 7.27, 33.39], [3.38, 2.41, 31.47], [0.61, 4.37, 31.86], [0.63, 7.29, 29.86], [0.6, 1.45, 29.85], [0.61, 4.37, 28.07], [3.38, 2.41, 28.07], [0.61, 1.44, 26.27], [0.61, 7.3, 26.27], [3.36, 2.38, 24.54], [0.61, 4.39, 24.51], [0.47, 7.4, 22.41], [0.67, 1.44, 22.63], [0.49, 4.42, 20.95], [3.42, 2.61, 20.99], [3.33, 5.38, 33.37], [6.22, 3.35, 33.39], [-2.16, 6.33, 31.47], [6.15, 0.45, 31.86], [6.17, 3.38, 29.86], [3.37, 5.36, 29.85], [6.15, 0.45, 28.07], [-2.16, 6.33, 28.07], [3.38, 5.35, 26.27], [6.15, 3.39, 26.27], [-2.14, 6.38, 24.51], [6.12, 0.43, 24.58], [6.14, 3.42, 22.87], [3.27, 5.39, 22.76], [6.19, 0.55, 21.22], [5.86, 5.94, 20.81]], "relaxed_positions_A": [[-0.66, 4.23, 6.93], [3.49, 3.34, 6.95], [5.86, 6.02, 7.05], [5.23, 1.7, 7.11], [4.12, 7.81, 7.21], [1.67, 4.99, 7.4], [1.16, 2.66, 7.62], [-0.24, 6.53, 7.61], [3.03, 1.14, 7.96], [5.51, 3.85, 8.25], [3.82, 5.54, 8.14], [7.27, 2.14, 8.35], [1.99, 7.31, 8.27], [0.79, 0.36, 8.41], [0.06, 4.54, 9.18], [2.81, 3.38, 9.27], [-2.07, 5.92, 9.46], [5.08, 1.77, 9.53], [4.16, 7.44, 9.65], [0.08, 6.93, 9.96], [0.67, 2.36, 10.13], [2.24, 5.62, 10.14], [6.64, 3.56, 10.46], [4.48, 4.65, 10.54], [2.85, 1.41, 10.76], [0.73, 0.01, 10.98], [2.11, 7.82, 11.05], [7.0, 1.37, 11.38], [0.37, 4.57, 11.58], [2.52, 3.59, 11.65], [-1.87, 5.59, 11.91], [4.85, 2.46, 11.87], [4.23, 6.85, 12.04], [0.08, 7.44, 12.38], [0.89, 1.85, 12.54], [2.08, 5.87, 12.71], [6.98, 3.41, 12.88], [4.22, 4.51, 13.04], [5.04, 0.4, 13.38], [-2.08, 7.34, 13.56], [3.12, 2.05, 13.57], [-0.24, 5.53, 13.81], [1.45, 3.82, 13.91], [7.28, 1.19, 14.07], [3.92, 6.56, 14.41], [5.3, 2.65, 14.43], [5.89, 5.1, 14.72], [0.05, 7.73, 14.92], [1.15, 1.61, 14.98], [1.73, 5.96, 15.26], [-0.72, 3.44, 15.26], [3.69, 4.31, 15.43], [5.59, 0.58, 15.75], [5.64, 7.26, 15.95], [3.44, 1.97, 16.09], [-0.5, 5.72, 16.28], [1.46, 3.56, 16.36], [5.63, 2.88, 16.84], [3.48, 6.34, 16.9], [-0.48, 1.64, 16.82], [1.15, 7.45, 17.18], [1.77, 0.64, 17.31], [5.58, 5.23, 17.57], [3.54, 3.96, 17.83], [-0.62, 3.91, 17.92], [1.45, 5.27, 18.11], [5.92, 0.61, 18.25], [5.31, 7.53, 18.39], [3.79, 1.66, 18.55], [-0.8, 6.3, 18.64], [1.63, 2.83, 18.66], [5.67, 3.3, 19.29], [3.54, 5.93, 19.33], [-0.52, 1.96, 19.26], [1.22, 7.24, 19.62], [1.56, 0.65, 19.86], [0.55, 1.5, 33.39], [0.67, 7.29, 33.41], [3.37, 2.44, 31.5], [0.6, 4.4, 31.88], [0.62, 7.32, 29.88], [0.59, 1.48, 29.87], [0.6, 4.4, 28.09], [3.37, 2.44, 28.09], [0.6, 1.47, 26.29], [0.6, 7.33, 26.3], [3.36, 2.42, 24.54], [0.61, 4.41, 24.57], [0.47, 7.4, 22.46], [0.67, 1.44, 22.69], [0.51, 4.39, 21.0], [3.41, 2.58, 21.01], [3.31, 5.41, 33.39], [6.2, 3.38, 33.41], [-2.17, 6.36, 31.5], [6.14, 0.48, 31.88], [6.16, 3.41, 29.88], [3.36, 5.39, 29.87], [6.14, 0.48, 28.09], [-2.17, 6.36, 28.09], [3.37, 5.38, 26.29], [6.14, 3.42, 26.3], [-2.14, 6.38, 24.52], [6.13, 0.47, 24.64], [6.14, 3.45, 22.83], [3.3, 5.41, 22.8], [6.17, 0.56, 21.26], [5.89, 6.02, 20.85]], "largest_force_eV_per_A": 0.033}, "run_times": ["structure search with the learned potential PET-MAD and D3 (108 atoms): 408 s on 16 vCPUs (AMD EPYC).", "r²SCAN+rVV10 relaxation of a slab in our DFT code, 7 runs (32 to 108 atoms): 43 to 333 s each on 16 vCPUs (Intel Xeon).", "r²SCAN+rVV10 single point of a slab in our DFT code, 7 runs (32 to 108 atoms): 36 to 623 s each on 16 vCPUs (Intel Xeon)."]}